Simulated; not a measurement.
{"formula": "C3H10BaNO9P3", "space_group": "P-1", "property": "Bader charges", "method": {"name": "r²SCAN+rVV10, with Bader's analysis of the density", "program": "our DFT code", "known_error": "In our tests on over 100 crystals, our DFT code's and VASP's mean charges of an element differed by 0.01 e in the median, and by about 0.3 e at most, in perchlorates, where our DFT code's match a calculation with all the electrons."}, "notes": ["Sites are numbered by element in the order of the structure's list, and are given only where an element's atoms differ by 0.05 e or more.", "A Bader charge is not an oxidation state: in a salt it's usually smaller, and in an alloy it also counts how the atoms share the space.", "Our own script averages the atoms' charges, and gives any maximum of the density on a bond between two like atoms of a non-metal or metalloid to those atoms.", "The remaining notes are on the crystal's structure and ground state.", "The gap in r²SCAN+rVV10 is typically 20 to 30% too narrow, by our tests."], "values": {"mean_charges_e": {"Ba": 1.72, "C": -0.39, "P": 3.68, "O": -1.53, "N": -1.03, "H": 0.32}, "charges_of_unlike_sites_e": {"O1": -1.56, "O2": -1.55, "O3": -1.54, "O4": -1.56, "O5": -1.48, "O6": -1.54, "O7": -1.49, "O8": -1.47, "O9": -1.54, "H1": 0.12, "H2": 0.12, "H3": 0.67, "H4": 0.1, "H5": 0.48, "H6": 0.12, "H7": 0.11, "H8": 0.66, "H9": 0.67, "H10": 0.14}, "mean_basin_volumes_Å3": {"Ba": 24.0, "C": 9.8, "P": 3.4, "O": 17.2, "N": 8.5, "H": 3.8}}, "structure": {"cell": {"a": 7.608, "b": 8.37, "c": 9.108, "alpha": 101.88, "beta": 96.12, "gamma": 107.34}, "sites": [["Ba", "2i", 0.1053, 0.2756, 0.4435], ["C", "2i", 0.0834, 0.7164, 0.1298], ["C", "2i", 0.3546, 0.6646, 0.0233], ["C", "2i", 0.4055, 0.8411, 0.2915], ["P", "2i", 0.0161, 0.1102, 0.8154], ["P", "2i", 0.2922, 0.6646, 0.8233], ["P", "2i", 0.3736, 0.6849, 0.4077], ["O", "2i", 0.0675, 0.0963, 0.6602], ["O", "2i", 0.1079, 0.6937, 0.8001], ["O", "2i", 0.1312, 0.0514, 0.1705], ["O", "2i", 0.186, 0.6486, 0.4557], ["O", "2i", 0.1985, 0.1665, 0.9389], ["O", "2i", 0.3059, 0.4972, 0.7307], ["O", "2i", 0.3734, 0.5089, 0.304], ["O", "2i", 0.4592, 0.8231, 0.8067], ["O", "2i", 0.4555, 0.2362, 0.4673], ["N", "2i", 0.2908, 0.787, 0.1337], ["H", "2i", 0.0221, 0.6531, 0.0107], ["H", "2i", 0.0577, 0.6237, 0.1999], ["H", "2i", 0.1741, 0.1255, 0.0351], ["H", "2i", 0.2926, 0.5354, 0.039], ["H", "2i", 0.314, 0.9011, 0.1005], ["H", "2i", 0.3741, 0.9523, 0.3545], ["H", "2i", 0.4476, 0.1152, 0.7207], ["H", "2i", 0.4979, 0.8006, 0.7043], ["H", "2i", 0.5043, 0.5044, 0.2871], ["H", "2i", 0.5066, 0.7022, 0.0529]], "relaxed_in": "r²SCAN+rVV10", "starting_structure": "a measured one from the Crystallography Open Database"}, "ground_state": {"method": "r²SCAN+rVV10", "program": "our DFT code", "energy_above_hull_meV_per_atom": 116, "magnetic_order": "none"}, "run_times": {"this_property": ["Our DFT code, r²SCAN+rVV10 single point with Bader charges (54 atoms, 80 k-points): 43 s on 16 vCPUs (AMD EPYC)."]}}